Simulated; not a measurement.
{"material": "Al0.67Sc0.33N with Be on 18.8% of the cation sites and compensating vacancies on 6.25% of the N sites, stress-free", "wanted": "its permittivity, stiffness and piezoelectric constants", "series": ["Wurtzites with 9 Be on cation sites and 3 anion vacancies, in a cell of 48 formula units, stress-free: the host changes", "Al0.67Sc0.33N with 9 X on cation sites and 3 anion vacancies, in a cell of 48 formula units, stress-free: the element X changes", "Al0.67Sc0.33N with 3n Be on cation sites and n anion vacancies, in a cell of 48 formula units, stress-free: the number n changes"], "method": "Plane-wave PAW DFT in our DFT code, at 0 K, in a neutral periodic cell of 48 formula units, Al23Sc16Be9N45, with a smooth cutoff centred at 570 eV (510 in HSE06). Structures were searched with the learned potential PET-MAD, and relaxed on the forces of r²SCAN+rVV10. The cations are in one fixed quasi-random arrangement. Vacancies and guest anions are on the lowest sites that a search of the stress-free phase found. The cell's a and c are relaxed, and it keeps its hexagonal shape. Values in r²SCAN, PBEsol, LDA and HSE06 are each relaxed again in that functional, on its own lattice. Gaps are between the last filled and the first empty level on four k-points that include Γ, after a search for lower electronic states. Optical permittivities and Born charges are by perturbation theory, on k-points that our DFT code refines. The ions' harmonic response, the stiffness and the Berry phases are by finite differences on the k-point (¼, ¼, ¼), and in HSE06 on those four points.", "definitions": "Permittivities are relative and at fixed strain, stiffnesses are at fixed field, and piezoelectric constants are the proper ones. All are those of one domain, with no part from moving walls, hopping defects or a change of phase. Axis 3 is c, from a cation to the anion that it bonds along c, and the tensors are averaged about it. d33f = e33/C33 and e31f = e31 − e33·C13/C33 are a clamped film's, kt² = e33²/(e33² + ε₀·ε33·C33), and the sound speed is the longitudinal one at open circuit. The effective polar frequency is that at which one vibration with all the Born charges' strength would give the ions' part of the permittivity. The shifts are means along axis 3, for a field or a strain along it, and linearity is tested only there. Coordinations are Hoppe's effective ones.", "known_errors": ["Mean errors of r²SCAN+rVV10 against measurements at room temperature, with marks that were set beforehand: undoped wurtzites' stiffness, 5% on 15 values (mark 10%); undoped wurtzites' piezoelectric constants, 17% on 6 values (mark 20%); undoped wurtzites' static permittivity, 8% on 5 values (mark 15%); AlScN's stiffness, 5% on 14 values (mark 10%) and 8% on 6 changes with doping (mark 50%); AlScN's piezoelectric constants e, 10% on 11 values (mark 20%) and 22% on 2 changes with doping (mark 50%); AlScN's piezoelectric constants d, 13% on 7 values (mark 30%); d33 in wurtzite alloys other than AlScN, 57% on 4 values (mark 30%), which misses; their gain in d33, 37% on 6 changes with doping (mark 50%); AlN alloys' coupling, 36% on 7 values (mark 30%) and 65% on 2 changes with doping (mark 50%), which misses; AlN alloys' sound speed, 6% on 5 values (mark 7%) and 20% on 3 changes with doping (mark 50%); AlN alloys' static permittivity, 19% on 8 values (mark 20%); wurtzites' optical permittivity, 12% on 11 values (mark 10%) and 37% on 5 changes with doping (mark 50%), which misses.", "For AlN and its alloys alone, the sizes were off by these amounts: static permittivity −35 to +15% (9 values); constants e −13 to +24% (14 values); constants d −22 to +28% (9 values); coupling −4 to +94% (7 values); stiffness −16 to +14% (19 values); optical permittivity −6 to −3% (3 values).", "Most alloys' measured values are films' or resonators', and laboratories differ by up to about half, so that error may not all be the method's. Strained films, GaN's piezoelectric constants and hosts other than AlN, GaN and ZnO weren't checked against measurements.", "Against denser k-meshes, in three alloys, the semilocal permittivities, stiffnesses and e33 moved by 0.2% at most, and the shears' e by under 2%.", "In 8 polar cells VASP, along our DFT code's patterns of shifts, differed on average by 12.6% in the ions' part of ε33, 1.2% in e33 and 0.3% in C33.", "In 12 nitride alloys, the standard deviation between two or three quasi-random arrangements was 0 to 8% in e33, 1 to 12% in d33f and 0 to 5% in ε33."], "phases": {"wurtzite": {"static_permittivity_33": {"r²SCAN+rVV10": 15.75, "r²SCAN": 15.75, "PBEsol": 17.16, "LDA": 16.94, "HSE06": 15.53}, "static_permittivity_11": {"r²SCAN+rVV10": 9.77, "r²SCAN": 9.78, "PBEsol": 10.43, "LDA": 10.28, "HSE06": 9.51}, "optical_permittivity_33": {"r²SCAN+rVV10": 5.26, "r²SCAN": 5.22, "PBEsol": 5.81, "LDA": 5.79, "HSE06": 4.93}, "optical_permittivity_11": {"r²SCAN+rVV10": 5.0, "r²SCAN": 4.96, "PBEsol": 5.44, "LDA": 5.42, "HSE06": 4.71}, "e33_C_per_m2": {"r²SCAN+rVV10": 2.71, "r²SCAN": 2.66, "PBEsol": 2.92, "LDA": 3.03, "HSE06": 2.72}, "e31_C_per_m2": {"r²SCAN+rVV10": -0.61, "r²SCAN": -0.6, "PBEsol": -0.62, "LDA": -0.64, "HSE06": -0.6}, "e15_C_per_m2": {"r²SCAN+rVV10": -0.08, "r²SCAN": -0.08, "PBEsol": -0.08, "LDA": -0.08, "HSE06": -0.07}, "d33_pm_per_V": {"r²SCAN+rVV10": 30.4, "r²SCAN": 29.2, "PBEsol": 41.6, "LDA": 42.6, "HSE06": 30.8}, "d31_pm_per_V": {"r²SCAN+rVV10": -10.7, "r²SCAN": -10.3, "PBEsol": -14.5, "LDA": -14.7, "HSE06": -10.8}, "d15_pm_per_V": {"r²SCAN+rVV10": -0.8, "r²SCAN": -0.8, "PBEsol": -0.8, "LDA": -0.8, "HSE06": -0.7}, "d33f_pm_per_V": {"r²SCAN+rVV10": 15.79, "r²SCAN": 15.41, "PBEsol": 19.51, "LDA": 19.67, "HSE06": 15.92}, "e31f_C_per_m2": {"r²SCAN+rVV10": -2.47, "r²SCAN": -2.38, "PBEsol": -2.86, "LDA": -3.0, "HSE06": -2.48}, "thickness_coupling_kt2_percent": {"r²SCAN+rVV10": 23.5, "r²SCAN": 22.7, "PBEsol": 27.3, "LDA": 28.4, "HSE06": 24.0}, "C33_GPa": {"r²SCAN+rVV10": 172, "r²SCAN": 173, "PBEsol": 150, "LDA": 154, "HSE06": 171}, "C11_GPa": {"r²SCAN+rVV10": 253, "r²SCAN": 253, "PBEsol": 238, "LDA": 248, "HSE06": 257}, "C12_GPa": {"r²SCAN+rVV10": 139, "r²SCAN": 136, "PBEsol": 135, "LDA": 144, "HSE06": 138}, "C13_GPa": {"r²SCAN+rVV10": 118, "r²SCAN": 116, "PBEsol": 114, "LDA": 120, "HSE06": 118}, "C44_GPa": {"r²SCAN+rVV10": 99, "r²SCAN": 99, "PBEsol": 94, "LDA": 99, "HSE06": 102}, "sound_speed_along_c_km_per_s": {"r²SCAN+rVV10": 8.42, "r²SCAN": 8.43, "PBEsol": 8.06, "LDA": 8.12, "HSE06": 8.43}, "gap_eV": {"r²SCAN+rVV10": 2.23, "r²SCAN": 2.34, "PBEsol": 1.88, "LDA": 1.83, "HSE06": 3.11}, "lattice_constants_A": {"r²SCAN+rVV10": [3.3, 4.757], "r²SCAN": [3.303, 4.777], "PBEsol": [3.309, 4.719], "LDA": [3.286, 4.66], "HSE06": [3.303, 4.754]}, "what_explains_them_in_r²SCAN+rVV10": {"c_over_a": 1.441, "mean_u": 0.4214, "least_and_most_buckling_of_a_column_A": [-0.02, 0.62], "volume_per_cation_site_A3": 22.44, "density_g_per_cm3": 3.163, "by_element": {"Al": {"coordination": 3.9, "bond_A": 1.893, "bader_charge_e": 2.49, "born_charge_11_33_e": [2.59, 2.69], "shift_against_N_pm_per_MV_per_cm": 0.36, "shift_against_N_pm_per_percent_of_strain": 1.35}, "Sc": {"coordination": 4.2, "bond_A": 2.102, "bader_charge_e": 1.88, "born_charge_11_33_e": [3.02, 3.31], "shift_against_N_pm_per_MV_per_cm": 0.63, "shift_against_N_pm_per_percent_of_strain": 1.89}, "Be": {"coordination": 2.9, "bond_A": 1.693, "bader_charge_e": 1.72, "born_charge_11_33_e": [1.67, 1.84], "shift_against_N_pm_per_MV_per_cm": 0.31, "shift_against_N_pm_per_percent_of_strain": 0.87}, "N": {"coordination": 3.4, "bond_A": 1.882, "bader_charge_e": -2.29, "born_charge_11_33_e": [-2.73, -2.92]}}, "largest_shear_stress_that_the_held_shape_leaves_GPa": 1.4, "vacancies'_and_guest_anions'_sites": [{"what": "anion vacancy", "bonded_sites": ["Al", "Al", "Be", "Be"], "nearest_dopant_A": 2.0, "nearest_vacancy_A": 3.3}, {"what": "anion vacancy", "bonded_sites": ["Al", "Al", "Be", "Be"], "nearest_dopant_A": 2.0, "nearest_vacancy_A": 5.6}, {"what": "anion vacancy", "bonded_sites": ["Al", "Be", "Be", "Sc"], "nearest_dopant_A": 2.0, "nearest_vacancy_A": 3.3}], "effective_polar_frequency_11_33_per_cm": [593, 428], "ions'_part_of_the_permittivity_33": {"linear": 10.49, "between fields of ±1 MV/cm": 10.49}, "with_the_ions_clamped": {"e33_C_per_m2": -0.26, "C33_GPa": 331}, "ions'_part_of_e33_C_per_m2": {"linear": 2.97, "between strains of ±0.5%": 2.97}}}}, "changes": {"from": "AlN with Sc on 33.3% of the cation sites, stress-free", "the wurtzite phase's static permittivity along c": {"r²SCAN+rVV10": 2.82, "r²SCAN": 2.86, "PBEsol": 3.25, "LDA": 3.18, "HSE06": 2.75, "methods_agree_on_the_sign": "yes"}, "the wurtzite phase's e33, in C/m²": {"r²SCAN+rVV10": 0.19, "r²SCAN": 0.25, "PBEsol": 0.23, "LDA": 0.18, "HSE06": 0.19, "methods_agree_on_the_sign": "yes"}, "the wurtzite phase's d33 with its plane clamped, in pm/V": {"r²SCAN+rVV10": 3.73, "r²SCAN": 4.09, "PBEsol": 4.99, "LDA": 4.38, "HSE06": 3.75, "methods_agree_on_the_sign": "yes"}, "the wurtzite phase's thickness coupling kt², in %": {"r²SCAN+rVV10": 2.5, "r²SCAN": 3.4, "PBEsol": 3.3, "LDA": 2.0, "HSE06": 2.6, "methods_agree_on_the_sign": "yes"}, "the wurtzite phase's C33, in GPa": {"r²SCAN+rVV10": -37, "r²SCAN": -40, "PBEsol": -35, "LDA": -33, "HSE06": -37, "methods_agree_on_the_sign": "yes"}}, "r²SCAN+rVV10_structure_of_the_wurtzite_phase": {"cell_A": [[9.901, 0.0, 0.0], [0.0, 11.433, 0.0], [0.0, 0.0, 9.514]], "fractional_positions": {"Al": "0.0106 0.0122 0.0001; 0.1747 0.2398 0.0043; 0.0063 0.1620 0.2642; 0.0334 0.0352 0.5200; 0.9968 0.1802 0.7569; 0.1584 0.9199 0.2557; 0.9789 0.5009 0.4393; 0.9902 0.6929 0.7214; 0.1656 0.9237 0.7537; 0.3415 0.1655 0.2745; 0.4986 0.3994 0.2586; 0.5226 0.2437 0.5152; 0.3436 0.4957 0.0088; 0.4988 0.7478 0.0046; 0.5207 0.9191 0.2663; 0.5214 0.7491 0.5145; 0.5023 0.9143 0.7453; 0.8421 0.2284 0.0139; 0.6730 0.1527 0.2643; 0.8273 0.2503 0.5105; 0.8432 0.9207 0.1804; 0.6682 0.4958 0.4349; 0.8320 0.9307 0.7529", "Sc": "0.1628 0.4038 0.2387; 0.0058 0.4932 0.9926; 0.1575 0.7497 0.9936; 0.1450 0.7478 0.4845; 0.3361 0.0016 0.0021; 0.5088 0.2560 0.9823; 0.3445 0.9903 0.4848; 0.3304 0.1730 0.7165; 0.5164 0.4271 0.7371; 0.3399 0.6688 0.2467; 0.3212 0.4862 0.4951; 0.3315 0.6663 0.7397; 0.6627 0.0033 0.9750; 0.8215 0.4061 0.2136; 0.8360 0.7420 0.9679; 0.6851 0.6796 0.2469", "Be": "0.1138 0.2857 0.5333; 0.2081 0.3895 0.7844; 0.9966 0.6796 0.2205; 0.6379 0.0225 0.5398; 0.6759 0.1697 0.7639; 0.8219 0.3490 0.8155; 0.6251 0.5222 0.0231; 0.8093 0.6933 0.5589; 0.6566 0.7137 0.7834", "N": "0.0034 0.0045 0.2015; 0.1740 0.2251 0.2029; 0.9992 0.1821 0.4616; 0.1348 0.4130 0.4511; 0.9978 0.0106 0.7047; 0.1455 0.2711 0.7039; 0.0081 0.1690 0.9525; 0.1871 0.4046 0.9674; 0.9897 0.5255 0.2184; 0.1483 0.7525 0.2265; 0.9670 0.6420 0.5345; 0.1443 0.9265 0.4514; 0.1569 0.7666 0.7094; 0.0026 0.6498 0.9077; 0.1572 0.9248 0.9517; 0.3412 0.9951 0.2342; 0.5082 0.2400 0.2126; 0.3577 0.1694 0.4747; 0.5164 0.4067 0.4685; 0.3334 0.9874 0.7060; 0.5252 0.2521 0.7174; 0.3302 0.1703 0.9399; 0.5100 0.4363 0.9560; 0.3442 0.4857 0.2204; 0.5097 0.7652 0.2035; 0.3439 0.6733 0.4750; 0.5376 0.9126 0.4664; 0.3215 0.4828 0.7139; 0.5155 0.7505 0.7102; 0.3375 0.6598 0.9782; 0.4960 0.9010 0.9428; 0.6762 0.9957 0.2008; 0.8385 0.2254 0.2072; 0.6753 0.1551 0.4620; 0.8235 0.4085 0.4430; 0.6668 0.0079 0.7151; 0.8283 0.2487 0.7078; 0.6844 0.1727 0.9431; 0.8366 0.3931 0.9685; 0.6449 0.5003 0.2163; 0.8616 0.7602 0.1882; 0.6743 0.6550 0.4695; 0.8125 0.7647 0.7214; 0.6524 0.6577 0.9535; 0.8520 0.9279 0.9591"}}, "run_times": ["one phase's search with PET-MAD, and its r²SCAN+rVV10 relaxations in our DFT code, 2 runs (93 atoms): 3,225 to 6,068 s each on 8 vCPUs (Intel Xeon).", "r²SCAN+rVV10 relaxations and responses to fields and strains, for 1 phase, in our DFT code (93 atoms): 1,887 s on 16 vCPUs (Intel Xeon).", "the phases relaxed again in r²SCAN, in our DFT code, with steps from PET-MAD (93 atoms): 42 s on 8 vCPUs (AMD EPYC).", "r²SCAN relaxations and responses to fields and strains, for 1 phase, in our DFT code (93 atoms): 750 s on 16 vCPUs (Intel Xeon 6975P-C).", "the phases relaxed again in PBEsol, in our DFT code, with steps from PET-MAD (93 atoms): 61 s on 8 vCPUs (Intel Xeon).", "PBEsol relaxations and responses to fields and strains, for 1 phase, in our DFT code (93 atoms): 589 s on 16 vCPUs (Intel Xeon).", "the phases relaxed again in LDA, in our DFT code, with steps from PET-MAD (93 atoms): 106 s on 8 vCPUs (Intel Xeon).", "LDA relaxations and responses to fields and strains, for 1 phase, in our DFT code (93 atoms): 458 s on 16 vCPUs (AMD EPYC).", "HSE06 relaxations and responses to fields and strains, for 1 phase, in our DFT code (93 atoms): 3,581 s on 16 vCPUs (AMD EPYC)."]}